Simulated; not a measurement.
{"formula": "TlCd(NO2)3", "space_group": "R3", "property": "electronic permittivity and Born charges", "method": {"name": "HSE06 perturbation theory, with the ions held, on the structure from r²SCAN", "program": "dft", "known_error": "In our tests of HSE06 on 19 crystals without moments, the electronic permittivity was typically 2% from the measured one, and at worst 35% too low."}, "notes": ["The indices and the reflectance, at normal incidence, hold well below the gap and above the vibrations, and the polarisability is by Clausius and Mossotti's relation. A single permittivity is a mean over directions, and the single index and the reflectance follow from the mean electronic permittivity. The principal indices are listed lowest first, and the birefringence is their spread.", "Tensors have x along a and y in the plane of a and b, and a Born tensor is that of the atom at its site's listed position, with a row for each direction of the field. An element's sites are numbered in the structure's order.", "The structure's stability wasn't tested in HSE06.", "The values leave out spin–orbit coupling.", "The remaining notes are on the crystal's structure and ground state.", "The gap of an oxide of Zn, Cd, In or tetravalent Sn in r²SCAN is often half the real one.", "With spin–orbit coupling a gap in r²SCAN is usually too narrow, so it needn't be nearer the real one than the gap without."], "caution": "The crystal's structure or ground state is in some doubt; see the notes after the results.", "values": {"electronic_permittivity": 3.08, "refractive_index": 1.75, "principal_refractive_indices": [1.754, 1.754, 1.755], "birefringence": 0.001, "reflectance_below_the_gap": 0.075, "electronic_polarisability_Å3_per_formula_unit": 15.0, "electronic_permittivity_tensor": [[3.07, 0, 0], [0, 3.07, 0], [0, 0, 3.08]], "born_charges_e": [{"site": "Tl", "mean": 1.77, "tensor": [[1.75, -0.01, 0], [0.01, 1.75, 0], [0, 0, 1.82]]}, {"site": "Cd", "mean": 2.39, "tensor": [[2.41, -0.03, 0], [0.03, 2.41, 0], [0, 0, 2.34]]}, {"site": "N", "mean": 1.0, "tensor": [[1.72, 0.7, 1.29], [0.79, 0.35, 0.63], [1.14, 0.88, 0.93]]}, {"site": "O1", "mean": -1.21, "tensor": [[-2.05, 0.11, -0.02], [-0.6, -0.77, -0.15], [-0.9, -0.23, -0.81]]}, {"site": "O2", "mean": -1.18, "tensor": [[-1.23, -0.11, 0.96], [0.49, -0.79, -0.65], [0.64, 0.3, -1.51]]}]}, "structure": {"cell": {"a": 7.615, "c": 9.151}, "sites": [["Tl", "3a", 0, 0, 0], ["Cd", "3a", 0, 0, 0.4758], ["N", "9b", 0.1699, 0.7814, 0.32], ["O", "9b", 0.0013, 0.7671, 0.2945], ["O", "9b", 0.1119, 0.3764, 0.4265]], "relaxed_in": "r²SCAN", "starting_structure": "a calculated one from the Materials Project"}, "ground_state": {"method": "r²SCAN", "program": "dft", "energy_above_hull_meV_per_atom": 106, "magnetic_order": "none"}, "notes_on_the_results": {"notes": ["The remaining notes are on the crystal's structure and ground state.", "Learned potentials relaxed some other structures of this formula and put them higher, and DFT didn't calculate them, so one may still be lower."]}, "run_times": {"this_property": ["HSE06 single point (11 atoms, 32 k-points): 9 s on 16 vCPUs (AMD EPYC).", "HSE06 DFPT permittivity and Born charges with their ground state (11 atoms, 32 k-points, further k-points of its own for the field's response): 33 s on 16 vCPUs (AMD EPYC).", "Together these used 11 vCPU-minutes."]}}